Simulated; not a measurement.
{"formula": "YCuZnGa2", "space_group": "I-4m2", "property": "optical response and colour of a metal", "method": {"name": "r²SCAN", "program": "dft", "known_error": "In our tests on 21 metals, its reflectance near 633 nm missed the measured one by 4 percentage points in the median, but by 19 to 28 in copper, TiN and AuAl₂, and in an earlier test by 38 in VN."}, "notes": ["The spectrum is that of independent particles, without local fields or spin–orbit coupling. The free electrons' damping isn't calculated, but taken as 0.1 eV. The transitions between bands are smeared by 0.1 eV, and their lifetimes, which would smooth peaks and dips, are left out.", "A reflectance is a flat surface's at normal incidence, and the colour is that of its mirror reflection in daylight. They and ε are means over polarisations. The film is free-standing and has that mean ε, and the sunlight is AM1.5G. The sphere is far smaller than the wavelength, and a value for a range is a mean over photon energy. The dip is the lowest clear local minimum from 390 to 750 nm, and its place is only rough.", "r²SCAN puts the filled d bands of Cu too high, so any transitions from them begin too low, in a true metal by some tenths of an eV.", "The lowest plasmon is taken as the first energy at which ε₁ rises through zero with an ε₂ under 2, or under 5 if that zero is sharp. The strongest peak of energy loss can lie far higher. Over 8 eV ε₁ often grazes zero, so the plasmon can be many eV wide, and another zero could have counted. Its energy hasn't been tested against measurement."], "values": {"unscreened_plasma_energy_of_free_electrons_eV": 6.17, "least_unscreened_plasma_energy_over_polarisations_eV": 5.74, "polarisation_of_plasmon_and_onset": "along c", "lowest_plasmon_eV": 14.0, "interband_onset_eV": null, "reflectance_percent": {"450 nm": 46, "550 nm": 47, "633 nm": 49, "650 nm": 49}, "permittivity_at_633_nm": {"ε1": -0.97, "ε2": 14}, "dip_in_reflectance": {"wavelength_nm": 400, "reflectance_percent": 42}, "interband_ε2": {"0.5 eV": 28, "0.75 eV": 22, "1 eV": 23, "1.25 eV": 19, "1.5 eV": 14, "2 eV": 13, "3 eV": 11, "5 eV": 10}, "plasmonic_quality_−ε1/ε2_at_633_nm": 0.07, "colour_CIELAB": {"L*": 74, "a*": 2, "b*": 1, "C*": 3}, "sunlight_absorbed_by_an_opaque_piece_percent": 40, "daylight_through_a_10_nm_film_percent": 33, "width_of_hyperbolic_range_eV": 0.0, "absorption_of_a_small_sphere_in_water_um2_per_um3": {"400 to 700 nm": 19, "700 to 1350 nm": 6.9}, "mean_interband_ε2_from_800_to_2500_nm": 21}, "structure": {"cell": {"a": 4.105, "c": 10.304}, "sites": [["Y", "2a", 0, 0, 0], ["Cu", "2c", 0, 0.5, 0.25], ["Zn", "2d", 0, 0.5, 0.75], ["Ga", "4e", 0, 0, 0.3818]], "relaxed_in": "r²SCAN", "starting_structure": "a calculated one from the Alexandria database"}, "ground_state": {"method": "r²SCAN", "program": "dft", "energy_above_hull_meV_per_atom": 7, "magnetic_order": "none"}, "notes_on_the_results": {"notes": ["The free electrons' plasma energy is 6.17 eV (5.7 across c and 7.0 along c). The plasmon is given for light polarised along c, where the crystal conducts best. That polarisation's ε₁ first rises through zero at 2.93 eV, but with an ε₂ of 12 that is too damped to count as a plasmon. The lowest zero that is sharp, or has little loss, is the plasmon at 14.00 eV.", "Up to 8 eV, the mean ε₂ of the transitions between bands has a local peak of 15 at 3.9 eV. For light polarised along c, the ε₂ of the transitions between bands is already over 1 at 0.3 eV, the lowest energy that is looked at, so no onset is given. A clear window, in which it stays under 1 just above the plasmon, is looked for only where the plasmon lies under 5 eV.", "At 633 nm, depending on the polarisation, it reflects 48% across c and 52% along c, a contrast of 5 points by the unrounded values.", "The absorption of a small sphere of it in water has no strong, clear peak between 0.5 and 5 eV, but rises to 52 μm² per μm³ by 5 eV. The sphere's plasmon needs ε₁ near −3.5 and a small ε₂.", "From 1.97 eV to 2.93 eV, ε₁ is negative for one polarisation and positive for another, and that is the widest of several such stretches. But to count as hyperbolic it has to be larger in size than ε₂ in both, and no such range is 0.05 eV wide. Within that stretch it comes nearest at 2.34 eV, where ε is 2.3 + 13i across c and −2.2 + 12i along c."]}, "run_times": {"this_property": ["r²SCAN single point with independent-particle optics (5 atoms, 864 k-points, 67 bands, k·p interpolation between the k-points): 64 s on 4 vCPUs (Intel Xeon)."]}}